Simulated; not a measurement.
{"formula": "In2SnGeTe4", "space_group": "P2/m", "property": "band gap", "method": {"name": "HSE06, without phonons or spin–orbit coupling, but for the values that name the coupling", "program": "dft", "known_error": "In our tests HSE06 closed several narrow gaps, of up to 0.3 eV, and an optical one of 0.75 eV. A zero can also be false where the real crystal has a lower symmetry."}, "notes": ["The calculation keeps the crystal's symmetry, so it could miss a gap that needs orbitals or charges to order, or atoms to pair."], "values": {"band_gap_eV": 0.0, "band_gap_with_spin_orbit_eV": 0.0}, "structure": {"cell": {"a": 7.539, "b": 4.355, "c": 7.565, "beta": 109.29}, "sites": [["In", "1a", 0, 0, 0], ["In", "1f", 0, 0.5, 0.5], ["Sn", "1e", 0.5, 0.5, 0], ["Ge", "1g", 0.5, 0, 0.5], ["Te", "2m", 0.2521, 0, 0.7411], ["Te", "2n", 0.2575, 0.5, 0.2616]], "relaxed_in": "r²SCAN+rVV10", "starting_structure": "a calculated one from the Alexandria database"}, "ground_state": {"method": "r²SCAN+rVV10", "program": "dft", "energy_above_hull_meV_per_atom": 80, "band_gap_eV": 0.0, "band_gap_with_spin_orbit_eV": 0.0, "magnetic_order": "none"}, "notes_on_the_results": {"notes": ["When HSE06 is made self-consistent with spin–orbit coupling, there is still no gap."]}, "run_times": {"this_property": ["HSE06 single point with band energies (8 atoms, 54 k-points, bands at 8 k-points): 52 s on 16 vCPUs (Intel Xeon).", "r²SCAN+SOC single point with band energies (8 atoms, 120 k-points, with a search for the band edges over many further k-points): 16 s on 16 vCPUs (AMD EPYC).", "HSE06+SOC single point with band energies (8 atoms, 54 k-points, bands at 1 k-point): 3.4 min on 32 vCPUs (Intel Xeon).", "r²SCAN single point (8 atoms, 48 k-points): 6 s on 4 vCPUs (AMD EPYC).", "r²SCAN single point (8 atoms, 384 k-points): 10 s on 16 vCPUs (Intel Xeon).", "r²SCAN single point with band energies (8 atoms, 210 k-points, bands at 265 k-points): 17 s on 16 vCPUs (Intel Xeon).", "Together these used 2.2 vCPU-hours."]}}